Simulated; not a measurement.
{"formula": "Ca3Au4Zn2", "space_group": "C2/m", "property": "electric field gradients and quadrupole couplings", "method": {"name": "r²SCAN", "program": "dft", "known_error": "These runs use's own PAW data, which differ from the ground state's."}, "notes": ["The gradients are for atoms at rest. Vzz is the tensor's principal value of largest size. A coupling is the size of eQVzz/h, for the isotope's tabulated quadrupole moment Q (Stone, IAEA, INDC(NDS)-0833, 2021). A site's number counts its element's sites in the structure's order.", "Spin–orbit coupling is left out, which can move the gradients at and beside Au. In our tests it moved some heavy elements' by next to nothing, and Bi's in Bi₂Se₃ by over half."], "caution": "Some of these results are doubtful; see the notes after them.", "structure": {"cell": {"a": 10.801, "b": 4.531, "c": 8.741, "beta": 112.93}, "sites": [["Ca", "2a", 0, 0, 0], ["Ca", "4i", 0.359, 0, 0.3101], ["Au", "4i", 0.0876, 0, 0.4112], ["Au", "4i", 0.281, 0, 0.9264], ["Zn", "4i", 0.3393, 0, 0.6684]], "relaxed_in": "r²SCAN", "starting_structure": "a calculated one from the Open Quantum Materials Database"}, "values": {"sites": {"Ca1": {"Vzz_1e21_V_per_m2": -1.07, "asymmetry": 0.2, "isotope": "43Ca", "quadrupole_coupling_size_MHz": 1.05, "highest_NQR_line_MHz": 0.225}, "Ca2": {"Vzz_1e21_V_per_m2": 0.9, "asymmetry": 0.26, "isotope": "43Ca", "quadrupole_coupling_size_MHz": 0.883, "highest_NQR_line_MHz": 0.188}, "Au1": {"Vzz_1e21_V_per_m2": 15.6, "asymmetry": 0.11, "Vzz_axis": "towards a neighbouring Zn", "isotope": "197Au", "quadrupole_coupling_size_MHz": 207, "highest_NQR_line_MHz": 104}, "Au2": {"Vzz_1e21_V_per_m2": 27.4, "asymmetry": 0.36, "Vzz_axis": "at 82° to its shortest bond (to Zn)", "isotope": "197Au", "quadrupole_coupling_size_MHz": 362, "highest_NQR_line_MHz": 185}, "Zn": {"Vzz_1e21_V_per_m2": 4.7, "asymmetry": 0.12, "isotope": "67Zn", "quadrupole_coupling_size_MHz": 13.9, "highest_NQR_line_MHz": 4.15}}}, "ground_state": {"method": "r²SCAN", "program": "dft", "energy_above_hull_meV_per_atom": 2, "magnetic_order": "none"}, "notes_on_the_results": {"notes": ["At Au1, a coarser mesh of k-points changes the gradient by 6%.", "By Löwdin's projections in the DFT code, Au1's d orbitals hold 9.75 electrons, and dxy + dx²−y² − (dxz + dyz)/2 − dz² is −0.02, with z along the axis of Vzz; Au2's d orbitals hold 9.73 electrons, and dxy + dx²−y² − (dxz + dyz)/2 − dz² is −0.02, with z along the axis of Vzz. These counts move charge from anions to cations, so they compare only between sites with like neighbours, and to about 0.03 electron. A positive imbalance makes Vzz more positive, but uneven p orbitals, which aren't counted, often outweigh it.", "The gradient at Au1 and Au2 is less sure than the known error says. Those of linear gold(I) were 11 to 38% too small, and those of square-planar gold(III) up to 1.9 mm/s off, most of all where the measured one is near zero.", "At Ca1, Ca2 and Zn, a coarser mesh of k-points may change the gradient by up to a quarter, or by 0.04 × 10²¹ V/m² where it is small."]}, "run_times": {"this_property": ["r²SCAN single point with electric field gradients (9 atoms, 2,268 k-points): 2.9 min on 16 vCPUs (Intel Xeon).", "r²SCAN single point with electric field gradients on a coarser k-mesh as a check (9 atoms, 980 k-points): 1.9 min on 4 vCPUs (Intel Xeon).", "r²SCAN single point (9 atoms, 480 k-points): 15 s on 16 vCPUs (AMD EPYC).", "Together these used 58 vCPU-minutes."]}}